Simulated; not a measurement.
{"formula": "CuGaAlO4", "space_group": "P4_122", "property": "band gap", "method": {"name": "HSE06, without phonons or spin–orbit coupling", "program": "dft", "known_error": "In our tests on nine magnetic oxides of copper, HSE06's gap was always wider than the measured one, by 1.4 eV on average."}, "notes": ["Whether the gap is direct is judged in the zone of the magnetic cell, which is twice as large as the crystal's primitive cell and folds its bands.", "Excitations within a partly filled d shell can absorb light far below this gap.", "The remaining notes are on the crystal's structure and ground state.", "r²SCAN can choose the wrong magnetic order, or give one to a crystal that really has none."], "structure": {"cell": {"a": 5.679, "c": 8.469}, "sites": [["Cu", "4a", 0, 0.2426, 0], ["Ga", "4c", 0.256, 0.256, 0.375], ["Al", "4b", 0.5, 0.2455, 0], ["O", "8d", 0.0217, 0.2653, 0.7357], ["O", "8d", 0.2646, 0.4823, 0.985]], "relaxed_in": "r²SCAN", "starting_structure": "a calculated one from the Open Quantum Materials Database"}, "values": {"band_gap_eV": 3.83, "gap_type": "indirect, but nearly direct", "least_direct_gap_eV": 3.84, "sizes_of_the_largest_moments_within_atomic_spheres_μB": {"Cu": 0.76}}, "measured": ["Measured on CuAlGaO4 (phase not stated): band gap 1.87 eV."], "ground_state": {"method": "r²SCAN", "program": "dft", "energy_above_hull_meV_per_atom": 30, "band_gap_eV": 1.08, "magnetic_order": "antiferromagnetic"}, "run_times": {"this_property": ["HSE06 single point with band energies (56 atoms, 8 k-points, bands at 4 k-points, spin-polarised): 87 s on 32 vCPUs (AMD EPYC)."]}}